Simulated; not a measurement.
{"material": "amorphous Al₀.₆Ti₀.₄O₁.₇ on 4H-SiC", "family": "amorphous insulators on GaN and silicon carbide", "design": {"channel": "4H-SiC", "host": "Al", "guest": "Ti", "share": 0.4, "nitrogen": 0}, "what": "one cell of amorphous Al₀.₆Ti₀.₄O₁.₇", "formula": "Al26Ti17O73", "method": "Quenched from the melt with the learned potential PET-MAD, which also gave the vibrations, and relaxed with its cell in r²SCAN (our DFT code). The gap with vibrations is from one snapshot, so its difference from the gap at rest is noisy. A gap is at Γ. It passes over one filled level for every 20 anions, and up to as many empty ones that are spread over fewer than ten atoms. The optical permittivity is from r²SCAN in VASP.", "check_against_measurements": {"summary": "Barriers for holes were compared with 18 photoemission values from three groups, mostly of simple oxides on GaN. A change of insulator within one group's values was 0.63 eV off, against 1.03 eV for predicting no change, but among the metal oxides alone it was hardly better than predicting no change. Barriers for electrons failed the same check (1.6 eV off, no better than no change), and oxynitrides, the interface's own dipole and the other properties are unchecked.", "properties": {"barrier for holes": {"bar": "missed, with an error in a change of 0.63 eV, where 0.5 was allowed and predicting no change gives 1.03", "least_change_taken_as_resolved": "0.65 eV"}}, "failed": {"barrier for electrons": "an error in a change of 1.63 eV, against a bar of 0.50 and 1.60 for predicting no change"}}, "known_limit": "Against 12 measured cases on GaN and SiC, ten of this method's conduction edges were within about 0.8 eV, as often high as low. MgO's was about 3 eV too low, and that of an oxide of Al and Ti 1.5 eV too high. So a change in the barrier for electrons between insulators was no better than predicting none.", "caveats": ["By our own rule, a cell is partly crystallised if its cations' strongest Bragg peak is over half a perfect crystal's. Glassy ones have 0.15 to 0.4 of it, and some lie between.", "The hybrid's gaps of these glasses can miss those of real films by about 2 eV either way. Silica's is 9.9 eV against a measured 8.9 (Afanas'ev and Stesmans, 2000), and MgO's barriers on GaN are 2.3 eV for holes and 0.1 for electrons, against a measured 1.2 and 2.8 (Supardan and colleagues, 2019)."], "quench_ps": 13.8, "partly_crystallised": false, "density_g_cm3": 3.032, "optical_permittivity_zz": 3.366, "gap_ev": {"r2scan": 3.49, "hse06": 4.815, "dielectric_dependent_pbe0": 6.063, "dielectric_dependent_pbe0_with_vibrations": 5.922}, "cations": {"Al": {"anions_around": 4.5, "median_bond_angstrom": 1.801}, "Ti": {"anions_around": 5.294, "median_bond_angstrom": 1.928}}, "largest_force_left_ev_angstrom": 0.041, "structure_from_learned_potential": {"lattice_angstrom": [[11.405, 0.0, 0.0], [0.0, 11.405, 0.0], [0.0, 0.0, 11.405]], "sites_fractional": [["O", 0.045, 0.0873, 0.8575], ["Ti", 0.3034, 0.1397, 0.422], ["O", 0.0526, 0.9321, 0.6494], ["Al", 0.4016, 0.2374, 0.8626], ["Al", 0.7266, 0.0607, 0.8411], ["O", 0.8262, 0.2919, 0.6685], ["O", 0.2977, 0.491, 0.3942], ["Al", 0.4775, 0.4938, 0.7341], ["Al", 0.8967, 0.1033, 0.4178], ["O", 0.2228, 0.4206, 0.7067], ["O", 0.0404, 0.5844, 0.7744], ["O", 0.7968, 0.6964, 0.7839], ["O", 0.865, 0.1572, 0.2795], ["O", 0.3696, 0.6032, 0.7785], ["Ti", 0.4813, 0.7739, 0.252], ["O", 0.8094, 0.1936, 0.8962], ["O", 0.1186, 0.8273, 0.4556], ["Al", 0.4137, 0.5209, 0.1561], ["O", 0.0919, 0.3588, 0.3396], ["O", 0.3978, 0.2597, 0.393], ["O", 0.0409, 0.5364, 0.1765], ["Ti", 0.1538, 0.4988, 0.305], ["O", 0.2184, 0.6678, 0.6394], ["Al", 0.9882, 0.4745, 0.8912], ["O", 0.4497, 0.082, 0.1255], ["O", 0.981, 0.196, 0.5039], ["Al", 0.3192, 0.3383, 0.6188], ["Al", 0.1146, 0.6861, 0.5255], ["O", 0.2364, 0.9857, 0.0263], ["Ti", 0.1452, 0.5991, 0.0567], ["O", 0.2207, 0.2676, 0.5279], ["Al", 0.9474, 0.7051, 0.7496], ["Ti", 0.4378, 0.5365, 0.4426], ["O", 0.4633, 0.0762, 0.8257], ["O", 0.6844, 0.9138, 0.774], ["Al", 0.7438, 0.7123, 0.1596], ["O", 0.7845, 0.5179, 0.5362], ["O", 0.5953, 0.2171, 0.2823], ["O", 0.0083, 0.329, 0.8225], ["O", 0.6476, 0.023, 0.9698], ["Ti", 0.6433, 0.7606, 0.7768], ["O", 0.8457, 0.4862, 0.8026], ["Ti", 0.4423, 0.7032, 0.9157], ["O", 0.5681, 0.2306, 0.5522], ["Al", 0.3326, 0.008, 0.2044], ["O", 0.9745, 0.6098, 0.9873], ["Al", 0.9691, 0.8646, 0.5294], ["Al", 0.9906, 0.9613, 0.7864], ["O", 0.3399, 0.85, 0.1868], ["O", 0.1717, 0.0515, 0.4956], ["O", 0.7629, 0.5857, 0.0626], ["O", 0.512, 0.2382, 0.978], ["Ti", 0.2031, 0.5515, 0.7746], ["Al", 0.7742, 0.3126, 0.9879], ["O", 0.6211, 0.718, 0.9242], ["O", 0.2862, 0.6981, 0.9732], ["O", 0.1142, 0.7693, 0.0724], ["O", 0.0935, 0.5945, 0.4081], ["O", 0.9809, 0.8232, 0.8584], ["Al", 0.3703, 0.7207, 0.651], ["Ti", 0.7602, 0.2675, 0.2654], ["O", 0.5119, 0.8277, 0.3905], ["O", 0.339, 0.8566, 0.576], ["O", 0.2376, 0.9964, 0.7726], ["O", 0.455, 0.6133, 0.2743], ["O", 0.566, 0.9728, 0.5763], ["Ti", 0.7395, 0.502, 0.386], ["O", 0.6069, 0.7822, 0.1641], ["O", 0.1566, 0.4967, 0.9327], ["Al", 0.5513, 0.2918, 0.4097], ["Al", 0.1184, 0.9651, 0.3789], ["Al", 0.2618, 0.8358, 0.0467], ["O", 0.4434, 0.3934, 0.8453], ["O", 0.9027, 0.3961, 0.014], ["O", 0.4343, 0.4389, 0.5942], ["O", 0.4539, 0.6546, 0.5408], ["O", 0.0039, 0.4306, 0.5832], ["O", 0.981, 0.7213, 0.5989], ["Al", 0.8648, 0.4435, 0.6467], ["Ti", 0.4951, 0.0154, 0.974], ["Al", 0.5172, 0.4048, 0.9815], ["Ti", 0.4997, 0.1175, 0.6642], ["O", 0.4714, 0.5636, 0.0136], ["O", 0.7502, 0.6353, 0.3024], ["O", 0.3917, 0.234, 0.7039], ["Ti", 0.93, 0.2072, 0.7864], ["O", 0.7348, 0.3093, 0.429], ["O", 0.4344, 0.8605, 0.974], ["O", 0.8221, 0.4249, 0.2499], ["O", 0.3988, 0.0197, 0.3532], ["O", 0.6676, 0.415, 0.9378], ["O", 0.2671, 0.2075, 0.9193], ["O", 0.6625, 0.1297, 0.7122], ["Al", 0.5375, 0.2261, 0.135], ["Al", 0.9689, 0.7664, 0.0115], ["Al", 0.723, 0.2275, 0.5725], ["Ti", 0.7249, 0.9759, 0.6167], ["O", 0.3724, 0.0676, 0.5608], ["O", 0.5736, 0.4518, 0.3945], ["O", 0.1999, 0.0509, 0.2778], ["O", 0.7738, 0.0932, 0.511], ["O", 0.9651, 0.9675, 0.4044], ["O", 0.7019, 0.2559, 0.1089], ["O", 0.2587, 0.5379, 0.1627], ["Al", 0.1978, 0.0771, 0.9049], ["Al", 0.4471, 0.9349, 0.4806], ["O", 0.8149, 0.8675, 0.5601], ["O", 0.8588, 0.0347, 0.7484], ["Al", 0.8918, 0.5063, 0.1241], ["Ti", 0.7268, 0.5628, 0.8891], ["Ti", 0.2228, 0.9648, 0.6234], ["Ti", 0.07, 0.3211, 0.4945], ["O", 0.8581, 0.7979, 0.1058], ["O", 0.6105, 0.5649, 0.7662], ["O", 0.4775, 0.3806, 0.1367], ["O", 0.4794, 0.7758, 0.7571]]}, "structure_after_r2scan": {"lattice_angstrom": [[11.395, -0.198, -0.066], [-0.198, 11.788, 0.261], [-0.066, 0.261, 10.948]], "sites_fractional": [["O", 0.049, 0.0824, 0.8573], ["Ti", 0.3002, 0.1408, 0.4115], ["O", 0.0525, 0.9305, 0.6463], ["Al", 0.3962, 0.2447, 0.8767], ["Al", 0.7345, 0.0642, 0.848], ["O", 0.8128, 0.3008, 0.6726], ["O", 0.2978, 0.4771, 0.4023], ["Al", 0.4671, 0.4996, 0.7388], ["Al", 0.9179, 0.1292, 0.4538], ["O", 0.2093, 0.4153, 0.6695], ["O", 0.038, 0.5884, 0.7616], ["O", 0.7937, 0.6959, 0.7776], ["O", 0.8956, 0.1985, 0.3122], ["O", 0.3554, 0.5999, 0.7727], ["Ti", 0.4845, 0.7723, 0.2568], ["O", 0.8186, 0.1937, 0.8911], ["O", 0.0988, 0.8376, 0.4297], ["Al", 0.4176, 0.5116, 0.1599], ["O", 0.0855, 0.361, 0.374], ["O", 0.3955, 0.2564, 0.3668], ["O", 0.0448, 0.5241, 0.1751], ["Ti", 0.1531, 0.492, 0.3107], ["O", 0.2095, 0.6711, 0.6247], ["Al", 0.9871, 0.4728, 0.8842], ["O", 0.4574, 0.0735, 0.1207], ["O", 0.994, 0.2012, 0.5774], ["Al", 0.3287, 0.3313, 0.6187], ["Al", 0.104, 0.7008, 0.5061], ["O", 0.2451, 0.974, 0.0358], ["Ti", 0.1529, 0.5916, 0.0508], ["O", 0.2352, 0.2545, 0.5278], ["Al", 0.9448, 0.7066, 0.7425], ["Ti", 0.4369, 0.5335, 0.4422], ["O", 0.4652, 0.0598, 0.8341], ["O", 0.6832, 0.9145, 0.7789], ["Al", 0.7404, 0.7101, 0.1509], ["O", 0.7701, 0.523, 0.5357], ["O", 0.6045, 0.21, 0.288], ["O", 0.0086, 0.3317, 0.8121], ["O", 0.6572, 0.0204, 0.9806], ["Ti", 0.6451, 0.7661, 0.7746], ["O", 0.8445, 0.491, 0.7978], ["Ti", 0.4459, 0.6965, 0.916], ["O", 0.5573, 0.2291, 0.5507], ["Al", 0.3272, 0.0029, 0.1941], ["O", 0.9791, 0.6056, 0.9832], ["Al", 0.9619, 0.8742, 0.5219], ["Al", 0.99, 0.9615, 0.7859], ["O", 0.3441, 0.8465, 0.1965], ["O", 0.1686, 0.053, 0.4901], ["O", 0.7647, 0.5869, 0.0541], ["O", 0.5184, 0.245, 0.9773], ["Ti", 0.192, 0.5446, 0.7488], ["Al", 0.7796, 0.309, 0.9784], ["O", 0.6221, 0.7227, 0.9278], ["O", 0.2941, 0.6865, 0.9856], ["O", 0.1225, 0.7574, 0.0688], ["O", 0.1061, 0.6034, 0.3957], ["O", 0.9807, 0.8191, 0.8535], ["Al", 0.3638, 0.7205, 0.6424], ["Ti", 0.7706, 0.2745, 0.2727], ["O", 0.5131, 0.835, 0.3948], ["O", 0.3322, 0.858, 0.5727], ["O", 0.2386, 0.9911, 0.7801], ["O", 0.4515, 0.6134, 0.2735], ["O", 0.5639, 0.9815, 0.5762], ["Ti", 0.7293, 0.4993, 0.3815], ["O", 0.609, 0.7845, 0.162], ["O", 0.1566, 0.4961, 0.9193], ["Al", 0.5456, 0.2921, 0.4003], ["Al", 0.1085, 0.9789, 0.3664], ["Al", 0.2722, 0.8247, 0.0492], ["O", 0.4277, 0.3984, 0.8545], ["O", 0.9045, 0.3973, 0.0109], ["O", 0.4408, 0.4357, 0.5995], ["O", 0.4451, 0.6514, 0.5366], ["O", 0.9927, 0.4417, 0.5805], ["O", 0.9729, 0.7294, 0.5853], ["Al", 0.8535, 0.4455, 0.6426], ["Ti", 0.5046, 0.9953, 0.9808], ["Al", 0.5228, 0.4041, 0.9853], ["Ti", 0.4948, 0.1138, 0.671], ["O", 0.4797, 0.5591, 0.0133], ["O", 0.7378, 0.6312, 0.296], ["O", 0.3954, 0.2308, 0.7168], ["Ti", 0.9386, 0.2092, 0.7676], ["O", 0.7285, 0.319, 0.4332], ["O", 0.4322, 0.8465, 0.9758], ["O", 0.8176, 0.4311, 0.246], ["O", 0.3911, 0.0204, 0.3506], ["O", 0.6718, 0.4124, 0.9342], ["O", 0.2658, 0.1974, 0.9334], ["O", 0.66, 0.1289, 0.7172], ["Al", 0.5493, 0.215, 0.1351], ["Al", 0.9759, 0.757, 0.0104], ["Al", 0.7111, 0.2304, 0.5796], ["Ti", 0.7239, 0.9833, 0.6166], ["O", 0.3695, 0.0665, 0.5647], ["O", 0.564, 0.4473, 0.3863], ["O", 0.1987, 0.0592, 0.2634], ["O", 0.7783, 0.11, 0.5194], ["O", 0.9615, 0.9958, 0.4109], ["O", 0.7142, 0.2484, 0.1096], ["O", 0.2606, 0.519, 0.1621], ["Al", 0.1993, 0.0694, 0.9116], ["Al", 0.445, 0.9391, 0.4788], ["O", 0.809, 0.8789, 0.5586], ["O", 0.8586, 0.0338, 0.7496], ["Al", 0.8944, 0.5068, 0.1173], ["Ti", 0.7256, 0.5622, 0.8844], ["Ti", 0.2244, 0.9674, 0.6243], ["Ti", 0.0869, 0.3336, 0.5379], ["O", 0.8662, 0.7866, 0.1059], ["O", 0.5987, 0.5714, 0.7725], ["O", 0.485, 0.3779, 0.1435], ["O", 0.4777, 0.7694, 0.7518]]}, "run_times": ["r²SCAN and HSE06 on the channel's crystal in our DFT code (8 atoms): 8 s on 16 vCPUs (Intel Xeon).", "melt, quench and vibrations of the glass with PET-MAD, 6 runs (116 atoms): 2,642 to 3,675 s each on 4 vCPUs (AMD EPYC).", "r²SCAN relaxation of the glass in our DFT code, 6 runs (116 atoms): 158 to 396 s each on 16 vCPUs (AMD EPYC, Intel Xeon).", "levels of the glass in our DFT code, once with HSE06 and twice with dielectric-dependent PBE0, 6 runs (116 atoms): 231 to 496 s each on 16 vCPUs (AMD EPYC, Intel Xeon).", "melt and quench of the insulator on the channel with PET-MAD, 10 runs (288 atoms): 1,000 to 1,535 s each on 16 vCPUs (AMD EPYC, Intel Xeon).", "r²SCAN relaxation of the stack in our DFT code, 10 runs (384 atoms): 175 to 485 s each on 16 vCPUs (AMD EPYC, Intel Xeon)."]}